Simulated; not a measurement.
{"formula": "Mn3ZnCN", "space_group": "P-3m1", "property": "electric field gradients and quadrupole couplings", "method": {"name": "r²SCAN", "program": "dft", "known_error": "In our tests on 74 crystals, none a known magnet or with a U, 83 quadrupole couplings lay typically 10% from the measured ones, but small ones can be far off, and in four salts with nearly degenerate d orbitals Fe's Mössbauer splittings were mostly 1.6 to 3 times too large."}, "notes": ["The gradients are for atoms at rest. Vzz is the tensor's principal value of largest size. A coupling is the size of eQVzz/h, for the isotope's tabulated quadrupole moment Q (Stone, IAEA, INDC(NDS)-0833, 2021). A site's number counts its element's sites in the structure's order.", "The gradients are those of the magnetic state, whose order, uneven filling of the orbitals or slight distortion can give a site a gradient or an asymmetry that the structure's symmetry forbids. Where it makes a site's atoms differ, the largest is given. An NQR line leaves out the hyperfine field of that order, which would split it.", "The remaining notes are on the crystal's structure and ground state.", "r²SCAN can give a metal moments that are too large, or that the real one lacks, and can choose the wrong order.", "r²SCAN's large moments on Mn made several metals' volumes over 5% too large in our tests."], "caution": "Some of these results are doubtful; see the notes after them.", "structure": {"cell": {"a": 2.893, "c": 17.762}, "sites": [["Mn", "1a", 0, 0, 0], ["Mn", "1b", 0, 0, 0.5], ["Mn", "2d", "1/3", "2/3", 0.1284], ["Mn", "2d", "1/3", "2/3", 0.3665], ["Zn", "2c", 0, 0, 0.2464], ["C", "2d", "1/3", "2/3", 0.9296], ["N", "2d", "1/3", "2/3", 0.5688]], "relaxed_in": "r²SCAN", "starting_structure": "a calculated one from the Open Quantum Materials Database"}, "values": {"sites": {"Mn1": {"Vzz_1e21_V_per_m2": 2.55, "asymmetry": 0.03, "Vzz_axis": "at 44° to its shortest bond (to C)", "isotope": "55Mn", "quadrupole_coupling_size_MHz": 20.3, "highest_NQR_line_MHz": 6.09}, "Mn2": {"Vzz_1e21_V_per_m2": 1.32, "asymmetry": 0.48, "Vzz_axis": "towards a neighbouring N", "isotope": "55Mn", "quadrupole_coupling_size_MHz": 10.6, "highest_NQR_line_MHz": 3.04}, "Mn3": {"Vzz_1e21_V_per_m2": 1.93, "asymmetry": 0.12, "Vzz_axis": "at 51° to its shortest bond (to C)", "isotope": "55Mn", "quadrupole_coupling_size_MHz": 15.4, "highest_NQR_line_MHz": 4.61}, "Mn4": {"Vzz_1e21_V_per_m2": 0.77, "asymmetry": 0.6, "Vzz_axis": "at 69° to its shortest bond (to N)", "isotope": "55Mn", "quadrupole_coupling_size_MHz": 6.14, "highest_NQR_line_MHz": 1.73}, "Zn": {"Vzz_1e21_V_per_m2": -4.82, "asymmetry": 0.0, "isotope": "67Zn", "quadrupole_coupling_size_MHz": 14.2, "highest_NQR_line_MHz": 4.26}, "C": {"Vzz_1e21_V_per_m2": 0.48, "asymmetry": 0.7}, "N": {"Vzz_1e21_V_per_m2": -0.56, "asymmetry": 0.5, "isotope": "14N", "quadrupole_coupling_size_MHz": 0.279, "highest_NQR_line_MHz": 0.244}}}, "ground_state": {"method": "r²SCAN", "program": "dft", "energy_above_hull_meV_per_atom": 70, "magnetic_order": "antiferromagnetic"}, "notes_on_the_results": {"notes": ["By Löwdin's projections, Mn1's d orbitals hold 5.59 electrons, and dxy + dx²−y² − (dxz + dyz)/2 − dz² is +0.09, with z along the axis of Vzz; Mn2's d orbitals hold 5.41 electrons, and dxy + dx²−y² − (dxz + dyz)/2 − dz² is +0.17, with z along the axis of Vzz; Mn3's d orbitals hold 5.75 electrons, and dxy + dx²−y² − (dxz + dyz)/2 − dz² is +0.01, with z along the axis of Vzz. These counts move charge from anions to cations, so they compare only between sites with like neighbours, and to about 0.03 electron. A positive imbalance makes Vzz more positive, but uneven p orbitals, which aren't counted, often outweigh it.", "At Zn, C and N, a coarser mesh of k-points may change the gradient by up to a quarter, or by 0.04 × 10²¹ V/m² where it is small.", "The remaining notes are on the crystal's structure and ground state.", "In its magnetic order, a distortion strains the crystal by up to 2.2% and shifts atoms by up to 0.05 Å, which is averaged out in the structure that is given."]}, "run_times": {"this_property": ["r²SCAN single point with electric field gradients, 2 runs (24 atoms, spin-polarised): 47 s (336 k-points) and 89 s (726 k-points) on 16 vCPUs (AMD EPYC).", "r²SCAN single point (24 atoms, 336 k-points, spin-polarised): 53 s on 16 vCPUs (AMD EPYC).", "Together these used 50 vCPU-minutes."]}}